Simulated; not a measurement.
{"formula": "MgCl2·10H2O", "space_group": "C2/m", "property": "electric field gradients and quadrupole couplings", "method": {"name": "r²SCAN+rVV10", "program": "dft", "known_error": "In our tests on 74 crystals, 83 quadrupole couplings of various elements lay typically 10% from the measured ones, and within 25% four times in five, though small ones can be far off."}, "notes": ["The gradients are for atoms at rest. Vzz is the tensor's principal value of largest size. A coupling is the size of eQVzz/h, for the isotope's tabulated quadrupole moment Q (Stone, IAEA, INDC(NDS)-0833, 2021). A site's number counts its element's sites in the structure's order.", "Our tests had no ²H. Where water or a CH₃, NH₃ or NH₄ group turns, a measured coupling is an average, and can be far smaller.", "The remaining notes are on the crystal's structure and ground state.", "In a crystal of molecules, the gap in r²SCAN+rVV10 was typically 35 to 45% narrower than by G₀W₀ in our tests."], "caution": "Some of these results are doubtful; see the notes after them.", "structure": {"cell": {"a": 10.521, "b": 7.475, "c": 7.856, "beta": 117.05}, "sites": [["Mg", "2a", 0, 0, 0], ["O", "4h", 0, 0.2428, 0.5], ["O", "4i", 0.0614, 0, 0.7861], ["O", "4i", 0.3903, 0, 0.0843], ["O", "8j", 0.1547, 0.1963, 0.1296], ["H", "4i", 0.3163, 0, 0.126], ["H", "4i", 0.4825, 0, 0.1989], ["H", "8j", 0.0472, 0.1016, 0.7], ["H", "8j", 0.0739, 0.3223, 0.4993], ["H", "8j", 0.1435, 0.3063, 0.0548], ["H", "8j", 0.1825, 0.2379, 0.2588], ["Cl", "4i", 0.296, 0, 0.5585]], "relaxed_in": "r²SCAN+rVV10", "starting_structure": "a calculated one from the Materials Cloud three-dimensional crystals database, as copied in the data set Massive Atomic Diversity"}, "values": {"sites": {"Mg": {"Vzz_1e21_V_per_m2": -0.44, "asymmetry": 0.3, "isotope": "25Mg", "quadrupole_coupling_size_MHz": 2.11, "highest_NQR_line_MHz": 0.622}, "O1": {"Vzz_1e21_V_per_m2": -12.2, "asymmetry": 0.91, "isotope": "17O", "quadrupole_coupling_size_MHz": 7.57, "highest_NQR_line_MHz": 2.03}, "O2": {"Vzz_1e21_V_per_m2": -13.8, "asymmetry": 0.68, "isotope": "17O", "quadrupole_coupling_size_MHz": 8.53, "highest_NQR_line_MHz": 2.38}, "O3": {"Vzz_1e21_V_per_m2": -13.3, "asymmetry": 0.86, "isotope": "17O", "quadrupole_coupling_size_MHz": 8.21, "highest_NQR_line_MHz": 2.22}, "O4": {"Vzz_1e21_V_per_m2": -13.6, "asymmetry": 0.79, "isotope": "17O", "quadrupole_coupling_size_MHz": 8.43, "highest_NQR_line_MHz": 2.31}, "H1": {"Vzz_1e21_V_per_m2": 3.91, "asymmetry": 0.12, "isotope": "2H", "quadrupole_coupling_size_MHz": 0.27, "highest_NQR_line_MHz": 0.211}, "H2": {"Vzz_1e21_V_per_m2": 3.63, "asymmetry": 0.11, "isotope": "2H", "quadrupole_coupling_size_MHz": 0.251, "highest_NQR_line_MHz": 0.195}, "H3": {"Vzz_1e21_V_per_m2": 3.36, "asymmetry": 0.13, "isotope": "2H", "quadrupole_coupling_size_MHz": 0.232, "highest_NQR_line_MHz": 0.182}, "H4": {"Vzz_1e21_V_per_m2": 3.51, "asymmetry": 0.11, "isotope": "2H", "quadrupole_coupling_size_MHz": 0.243, "highest_NQR_line_MHz": 0.189}, "H5": {"Vzz_1e21_V_per_m2": 3.18, "asymmetry": 0.14, "isotope": "2H", "quadrupole_coupling_size_MHz": 0.22, "highest_NQR_line_MHz": 0.172}, "H6": {"Vzz_1e21_V_per_m2": 3.97, "asymmetry": 0.09, "isotope": "2H", "quadrupole_coupling_size_MHz": 0.274, "highest_NQR_line_MHz": 0.212}, "Cl": {"Vzz_1e21_V_per_m2": -1.76, "asymmetry": 0.83, "Vzz_axis": "at 78° to the line to its nearest atom, an H", "isotope": "35Cl", "quadrupole_coupling_size_MHz": 3.47, "highest_NQR_line_MHz": 1.92}}}, "ground_state": {"method": "r²SCAN+rVV10", "program": "dft", "energy_above_hull_meV_per_atom": 1, "magnetic_order": "none"}, "notes_on_the_results": {"notes": ["By Löwdin's projections, Cl's p orbital along the axis of Vzz holds 1.90 electrons, and the two across it 1.86 each on average. These counts move charge from anions to cations, so they compare only between sites with like neighbours, and to about 0.03 electron. In our tests an imbalance of under 0.2 electron followed the gradient poorly.", "Where the asymmetry is near 1, Vzz's sign and axis say little."]}, "run_times": {"this_property": ["r²SCAN+rVV10 single point with electric field gradients (33 atoms, 144 k-points): 12 s on 16 vCPUs (Intel Xeon).", "r²SCAN+rVV10 single point (33 atoms, 144 k-points): 14 s on 16 vCPUs (AMD EPYC).", "Together these used 6.9 vCPU-minutes."]}}